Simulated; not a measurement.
{"formula": "Ga4SnSb2Te", "space_group": "I-42m", "property": "Seebeck coefficient against doping and temperature", "of": {"carriers": "electrons"}, "method": {"name": "Boltzmann equation at a constant relaxation time, on r²SCAN's bands with spin–orbit coupling and without rVV10", "program": "The DFT code and BoltzTraP2 26.3.1", "known_error": "In our tests on 18 doped crystals with gaps under 1 eV in r²SCAN, it missed 76 measured coefficients by 24 μV/K in the median, and nine in ten by under 100."}, "notes": ["BoltzTraP2 interpolated the bands from 194 k-points that symmetry leaves distinct, and misses further points near the edges by about 2 meV.", "The undoped values hang on the gap, and the coefficient above all on the assumption that electrons and holes have the same relaxation time. At 300 K they hold only for a perfect crystal, since a real one's defects can outnumber so few carriers.", "Each mass is that of one parabolic band with as many electrons and the same conductivity or Seebeck coefficient. Those are of the electrons alone, and count the undoped crystal's own among them.", "The values without an axis are for grains of all orientations side by side.", "While one sign of carrier conducts, the coefficient depends on how the relaxation time changes with energy, and not on its length. The second set of values has scattering in proportion to the density of states, which in doped crystals missed measurements by more, nearly always falling short, and sometimes had the wrong sign.", "Doping only moves the Fermi level in the static crystal's bands, which is crude at 10²¹ per cm³. Phonon drag and polarons are left out, and whether the crystal can be so doped or so heated isn't calculated.", "The remaining notes are on the crystal's structure and ground state.", "The ground state's two gaps alone don't show whether spin–orbit coupling has inverted the bands.", "Without spin–orbit coupling, a narrow gap in r²SCAN+rVV10 of a compound of Sb, Te, Hg or Tl can be too wide as well as too narrow.", "With spin–orbit coupling a gap in r²SCAN+rVV10 is usually too narrow, unless the bands are inverted, so it needn't be nearer the real one than the gap without."], "caution": "Some of these results are doubtful; see the notes after them.", "values": {"net_doping_per_cm3": [1e+18, 1e+19, 1e+20, 1e+21], "seebeck_coefficient_microvolt_per_K": {"300 K": [-110, -121, -79, null], "600 K": [-286, -229, -140, null], "900 K": [-227, -299, -188, null]}, "seebeck_coefficient_with_scattering_by_density_of_states_microvolt_per_K": {"300 K": [-21, 85, -27, null], "600 K": [-114, 16, 6, null], "900 K": [-134, -55, 18, null]}, "seebeck_coefficient_by_axis_microvolt_per_K": {"a": {"300 K": [-110, -124, -78, null], "600 K": [-288, -230, -138, null], "900 K": [-230, -300, -188, null]}, "c": {"300 K": [-108, -117, -81, null], "600 K": [-281, -227, -142, null], "900 K": [-219, -297, -189, null]}}, "conductivity_over_relaxation_time_1e18_per_ohm_m_s": {"300 K": [0.63, 2.7, 18, null], "600 K": [0.39, 2.4, 17, null], "900 K": [0.85, 2.2, 16, null]}, "conductivity_over_relaxation_time_by_axis_1e18_per_ohm_m_s": {"a": {"300 K": [0.62, 2.8, 18, null], "600 K": [0.39, 2.4, 18, null], "900 K": [0.86, 2.2, 17, null]}, "c": {"300 K": [0.63, 2.6, 17, null], "600 K": [0.39, 2.3, 17, null], "900 K": [0.84, 2.1, 16, null]}}, "undoped_seebeck_coefficient_microvolt_per_K": {"300 K": -354, "600 K": -213, "900 K": -185}, "undoped_seebeck_coefficient_with_scattering_by_density_of_states_microvolt_per_K": {"300 K": -398, "600 K": -199, "900 K": -146}, "undoped_seebeck_coefficient_by_axis_microvolt_per_K": {"a": {"300 K": -354, "600 K": -217, "900 K": -190}, "c": {"300 K": -353, "600 K": -206, "900 K": -176}}, "undoped_conductivity_over_relaxation_time_1e18_per_ohm_m_s": {"300 K": 0.0056, "600 K": 0.16, "900 K": 0.78}, "undoped_conductivity_over_relaxation_time_by_axis_1e18_per_ohm_m_s": {"a": {"300 K": 0.0055, "600 K": 0.16, "900 K": 0.78}, "c": {"300 K": 0.0056, "600 K": 0.16, "900 K": 0.76}}, "undoped_carriers_of_each_sign_per_cm3": {"300 K": 5400000000000000.0, "600 K": 3.4e+17, "900 K": 2.7e+18}, "fermi_level_above_the_conduction_band_bottom_eV": {"300 K": [0.1, 0.21, 0.35, null], "600 K": [0.02, 0.15, 0.33, null], "900 K": [-0.02, 0.08, 0.29, null]}, "conductivity_mass_in_electron_masses": {"300 K": [0.045, 0.1, 0.16, null], "600 K": [0.081, 0.12, 0.16, null], "900 K": [0.13, 0.14, 0.17, null]}, "seebeck_mass_in_electron_masses": {"300 K": [0.04, 0.21, 0.59, null], "600 K": [0.12, 0.29, 0.59, null], "900 K": [0.34, 0.41, 0.62, null]}, "highest_power_factor_over_relaxation_time_1e10_W_per_m_K2_s": {"300 K": 11, "600 K": 37, "900 K": 72}, "doping_at_that_power_factor_per_cm3": {"300 K": 1e+20, "600 K": 2e+20, "900 K": 4e+20}, "seebeck_coefficient_at_that_power_factor_microvolt_per_K": {"300 K": -68, "600 K": -103, "900 K": -107}, "with_a_coefficient_of_at_least_100_microvolt_per_K": {"highest_power_factor_over_relaxation_time_1e10_W_per_m_K2_s": {"300 K": 9.0}, "doping_at_that_power_factor_per_cm3": {"300 K": 5e+19}, "seebeck_coefficient_at_that_power_factor_microvolt_per_K": {"300 K": -100}}, "gap_of_these_bands_eV": 0.26}, "structure": {"cell": {"a": 6.131, "c": 12.32}, "sites": [["Ga", "8i", 0.2408, 0.2408, 0.1265], ["Sn", "2a", 0, 0, 0], ["Sb", "4d", 0, 0.5, 0.25], ["Te", "2b", 0, 0, 0.5]], "relaxed_in": "r²SCAN+rVV10", "starting_structure": "a calculated one from the Alexandria database"}, "ground_state": {"method": "r²SCAN+rVV10", "program": "dft", "energy_above_hull_meV_per_atom": 21, "magnetic_order": "none"}, "notes_on_the_results": {"notes": ["The undoped crystal's own electrons and holes change the coefficient by 10 μV/K or more up to 10¹⁸ per cm³ at 600 K and up to 10¹⁹ at 900 K, and the second set's often at heavier doping and lower temperature too. Those values hang on the gap, and on giving electrons and holes the same relaxation time. r²SCAN usually makes a gap too narrow. HSE06 gives these bands a gap of 0.63 eV.", "The bands have a gap of 0.26 eV, against a gap of 0.46 eV without spin–orbit coupling.", "Within 0.3 eV of their bottom, the conduction bands have minima at Γ (one valley) and at the zone-boundary point k = (0.5, 0.5, 0) (2 valleys, 0.19 eV higher). Here k is in the reciprocal axes of the conventional cell. Valleys with a barrier of under 15 meV between them count as one.", "A null Seebeck coefficient at one doping is where the Fermi level would lie over 0.5 eV beyond the gap, which wasn't calculated.", "The highest power factor is sought among the dopings of 10¹⁷ to 10²¹ per cm³ that give the coefficient the carriers' own sign, and leave the Fermi level within 0.5 eV of the gap. At 900 K it is still rising at one of those limits. At 300 K its coefficient is under 100 μV/K in size, so the carriers' own conduction of heat would leave a poor thermoelectric."]}, "run_times": {"this_property": ["r²SCAN single point, 2 runs (8 atoms): 11 s (200 k-points) and 15 s (36 k-points) on 4 vCPUs.", "r²SCAN single point with band energies, 2 runs (8 atoms, 5×5×5 k-mesh): 12 s (bands at 10 k-points) and 15 s (bands at 61 k-points) on 4 vCPUs.", "r²SCAN+SOC single point with band energies, 4 runs (8 atoms, 75 k-points): from 14 s (bands at 12 k-points) to 47 s (bands at 97 k-points) on 16 vCPUs (AMD EPYC), summing to 1.9 min.", "BoltzTraP2, band interpolation and Boltzmann transport (8 atoms, 18 bands, 194 irreducible k-points): 9 s on 4 vCPUs (Intel Xeon).", "BoltzTraP2, band interpolation and search for valleys (8 atoms, 18 bands, 194 irreducible k-points): 12 s on 4 vCPUs (Intel Xeon).", "Together these used 35 vCPU-minutes."]}}